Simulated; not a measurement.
{"formula": "SrGaSi", "space_group": "Pmmm", "property": "relaxed structure and formation energy", "method": {"name": "r²SCAN", "program": "dft", "known_error": "On alloys and other crystals with few anions or none in our tests, it missed measured formation enthalpies by 0.05 eV per atom and volumes by 1.5% on average. Its competing phases and elements may have used any of our builds. Put on one zero, their energies agreed within 0.13 meV per atom in nine of ten, but about one magnetic run in fifty ended in another state."}, "notes": ["A learned potential took the relaxation's first steps, and DFT finished it. No distortion of lower symmetry was looked for, except any that an order of spins or orbitals brings, so the crystal may be unstable against one.", "The hull is built from a list of measured and predicted phases of these elements, in the same method. Most of those were relaxed by a learned potential and then loosely by DFT, which in a few left the potential's cell as it was.", "The states at the Fermi level are averaged over about 0.1 eV.", "A label such as Sr1 counts that element's sites, in the structure's order.", "The formation energy is relative to fcc Sr (ferromagnetic in r²SCAN, unlike the real metal; the moments lower that metal by about 8 meV per Sr atom), α-Ga and diamond Si."], "caution": "Some of these results are doubtful; see the notes after them.", "values": {"formation_energy_eV_per_atom": -0.554, "energy_above_hull_meV_per_atom": 0, "cohesive_energy_eV_per_atom": 3.65, "band_gap_eV": 0.0, "states_at_fermi_level_per_eV_per_atom": 0.33, "unenhanced_sommerfeld_coefficient_mJ_per_K2_per_mol_of_atoms": 0.77, "density_g_per_cm3": 4.3, "volume_Å3_per_atom": 23.88, "magnetic_order": "none", "dimensions_of_bonding": 3, "is_polar": false, "nearest_neighbours_Å": {"Si–Si": 2.35, "Ga–Si": 2.42, "Sr–Ga": 3.37}, "neighbours": {"Sr1": "4 Ga at 3.37 Å, 8 Si at 3.37 Å and 6 Sr (4 at 4.17 and 2 at 4.18 Å)", "Sr2": "8 Ga at 3.39 Å, 4 Si at 3.40 Å and 6 Sr (4 at 4.17 and 2 at 4.18 Å)", "Ga": "2 Si at 2.42 Å, 1 Ga at 2.45 Å and 6 Sr (2 at 3.37 and 4 at 3.39 Å)", "Si": "1 Si at 2.35 Å, 2 Ga at 2.42 Å and 6 Sr (4 at 3.37 and 2 at 3.40 Å)"}, "lowest_mixture_of_other_formulas": [{"formula": "Sr3Ga4Si2", "space_group": "C2/m", "share_of_atoms": 0.75, "formation_energy_eV_per_atom": -0.589, "structure_is_from": "Alexandria"}, {"formula": "SrSi2", "space_group": "P4_132", "share_of_atoms": 0.25, "formation_energy_eV_per_atom": -0.424, "structure_is_from": "the Materials Project"}], "energy_above_that_mixture_meV_per_atom": -6}, "structure": {"cell": {"a": 4.181, "b": 4.744, "c": 7.223}, "sites": [["Sr", "1a", 0, 0, 0], ["Sr", "1d", 0.5, 0, 0.5], ["Ga", "2r", 0, 0.5, 0.3305], ["Si", "2t", 0.5, 0.5, 0.1627]], "relaxed_in": "r²SCAN", "before_relaxation": {"source": "a calculated one from the Alexandria database", "space_group": "Pmmm", "cell": {"a": 4.213, "b": 4.753, "c": 7.26}, "sites": [["Sr", "1a", 0, 0, 0], ["Sr", "1d", 0.5, 0, 0.5], ["Ga", "2r", 0, 0.5, 0.3298], ["Si", "2t", 0.5, 0.5, 0.1624]]}}, "notes_on_the_results": {"notes": ["Another structure of this formula, one from the Materials Project in space group P-6m2, lies 1 meV per atom above the crystal, which counts as a tie, and has nearly the same volume.", "No moments survive from a start with parallel spins."]}, "run_times": {"relaxation_and_ground_state": ["The learned potential PET-MAD, first guess at the structure, which DFT may not use (6 atoms): 12 s on 4 vCPUs (Intel Xeon).", "r²SCAN single point, 4 runs (6 atoms): from 8 s (72 k-points, spin-polarised) to 17 s (630 k-points) on 4 vCPUs (AMD EPYC), summing to 46 s.", "r²SCAN relaxation (6 atoms, 280 k-points, 5 steps): 11 s on 4 vCPUs (AMD EPYC).", "r²SCAN single point with band energies (6 atoms, 300 k-points, bands at 272 k-points): 7 s on 16 vCPUs (AMD EPYC).", "Together these used 6.5 vCPU-minutes."]}}